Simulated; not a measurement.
{"formula": "CaPt2ZnAl", "space_group": "I-4m2", "property": "Bader charges", "method": {"name": "r²SCAN, with Bader's analysis of the density", "program": "our DFT code", "known_error": "In our tests on over 100 crystals, our DFT code's and VASP's mean charges of an element differed by 0.01 e in the median, and by about 0.3 e at most, in perchlorates, where our DFT code's match a calculation with all the electrons."}, "notes": ["A Bader charge is not an oxidation state: in a salt it's usually smaller, and in an alloy it also counts how the atoms share the space.", "Our own script averages the atoms' charges, and gives any maximum of the density on a bond between two like atoms of a non-metal or metalloid to those atoms.", "Electrons between the atoms, as in an electride, count as an atom's unless the density has a maximum there.", "The values leave out spin–orbit coupling."], "values": {"mean_charges_e": {"Ca": 1.46, "Pt": -1.88, "Zn": 0.38, "Al": 1.92}, "mean_basin_volumes_Å3": {"Ca": 13.3, "Pt": 29.5, "Zn": 13.5, "Al": 7.2}}, "structure": {"cell": {"a": 4.024, "c": 11.48}, "sites": [["Ca", "2a", 0, 0, 0], ["Pt", "4e", 0, 0, 0.384], ["Zn", "2c", 0, 0.5, 0.25], ["Al", "2d", 0, 0.5, 0.75]], "relaxed_in": "r²SCAN", "starting_structure": "a calculated one from the Alexandria database"}, "ground_state": {"method": "r²SCAN", "program": "our DFT code", "energy_above_hull_meV_per_atom": 35, "magnetic_order": "none"}, "run_times": {"this_property": ["Our DFT code, r²SCAN single point with Bader charges (5 atoms, 864 k-points): 20 s on 4 vCPUs (Intel Xeon)."]}}